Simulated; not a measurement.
{"formula": "Y8C3S", "space_group": "R-3m", "property": "orbital make-up of the electronic states", "method": {"name": "r²SCAN+rVV10, with Löwdin's projections of the states", "program": "our DFT code", "known_error": "In our tests on 61 crystals, our DFT code and VASP agreed within 0.05 eV on a centre and 1 point on a share nine times in ten, but another choice of orbitals often changes a share by 10 to 60% of itself, and typically moves a centre by 0.1 eV, or by 0.3 for an early metal's d and 0.7 for a metal's p."}, "notes": ["Our DFT code projects the states on free atoms' orbitals, made orthogonal by Löwdin's method, and our own script averages over energy, so counts and shares are approximate.", "A shell's centre is the mean energy of the middle 80% of its filled states, over all its element's atoms, and its marks are the means around their 10% and 90% points. Its count includes its share of the bonds, so a formally empty shell has one too.", "Energies are from the Fermi level, and states are counted down to −17 eV. A shell may have gaps between its marks, so its centre is a mean and needn't be a level. Weight in a distant band can pull a mark far out, and the centre too.", "Densities of states are of both spins, and are converged to about 5%, except beside narrow peaks and in dips. Those at the Fermi level are averaged over about 0.1 eV, so beside a steep edge they take in its tail.", "The rest of the states lies in shells that aren't named, such as most elements' outer s, or in no orbital, as between the atoms. Most metals' empty p shells aren't projected on, so their neighbours' counts and shares take in part of that weight.", "The d shell of Y is wide enough to take in part of the neighbours' states, so its weight in the filled states and at the Fermi level can be too high."], "caution": "The crystal's structure or ground state is in some doubt; see the notes after the results.", "values": {"filled_shells": {"Y 4d": {"electrons_per_atom": 1.9, "centre_eV": -1.95, "lower_mark_eV": null, "upper_mark_eV": -0.3}, "C 2p": {"electrons_per_atom": 3.3, "centre_eV": -2.13, "lower_mark_eV": -3.0, "upper_mark_eV": -1.3}, "S 3p": {"electrons_per_atom": 4.5, "centre_eV": -5.28, "lower_mark_eV": -5.4, "upper_mark_eV": -4.0}}, "states_at_the_fermi_level_per_eV_per_atom": 0.54, "mean_states_per_eV_per_atom_in_ranges_from_the_fermi_level": {"−1.5 to 0 eV": 0.55, "−0.3 to 0 eV": 0.58, "0 to 0.3 eV": 0.62, "0 to 1.5 eV": 0.7}, "shares_at_the_fermi_level_percent": {"Y 4d": 82, "C 2p": 6, "the rest": 12}, "states_at_the_fermi_level_per_eV_per_atom_of_its_element": {"Y 4d": 0.67, "C 2p": 0.13, "S 3p": 0.022}}, "structure": {"cell": {"a": 7.353, "c": 18.322}, "sites": [["Y", "6c", 0, 0, 0.2398], ["Y", "18h", 0.1549, 0.8451, 0.0905], ["C", "9d", 0.5, 0, 0.5], ["S", "3b", 0, 0, 0.5]], "relaxed_in": "r²SCAN+rVV10", "starting_structure": "a calculated one from the Alexandria database"}, "ground_state": {"method": "r²SCAN+rVV10", "program": "our DFT code", "energy_above_hull_meV_per_atom": 49, "magnetic_order": "ferromagnetic", "kind_of_order_is_decided_in_this_method": false}, "notes_on_the_results": {"notes": ["Part of Y 4d lies far down, among the s bands, which pull its lower mark down to −7.2 eV, so that isn't given as a value.", "Within 1.5 eV of the Fermi level the density of states, per eV and atom and averaged over about 0.1 eV, is highest (0.98) at −0.80 eV. It stays above half of that from −0.97 to −0.58 eV. Within 1.5 eV of the Fermi level it is lowest (0.27) at −1.45 eV.", "The remaining notes are on the crystal's structure and ground state.", "The magnetic order is undecided, since the lowest states are too close to rank with confidence. DFT often gives a metal weak moments that the real one lacks, so this one's may not be real."]}, "run_times": {"this_property": ["Our DFT code, r²SCAN+rVV10 single point with density of states, 2 runs (12 atoms, 11×11×11 k-mesh for the density of states, spin-polarised): 66 s (6×6×6 k-mesh) and 85 s (9×9×9 k-mesh) on 16 vCPUs (AMD EPYC)."]}}